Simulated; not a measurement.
{"film": "amorphous In–Zn oxide (In:Zn = 2:1)", "defect": "one added O", "series": "Added O atoms in amorphous In–Zn oxide (In:Zn = 2:1), from site to site", "method": "Plane-wave PAW DFT in our DFT code, at the one k-point (¼, ¼, ¼) and at the film's own fixed lattice. r²SCAN found the structures, with the middle of a smooth cutoff at 330 eV in the searches and then at 540 eV. HSE06, DD-PBE0 and HISS are single points at those structures, at 510 eV. DD-PBE0 has 1/ε∞ = 0.246 of exact exchange, by the film's calculated ε∞, and HISS is a double range-separated hybrid. An even number of electrons was relaxed without spin, and then tested for a lower magnetic state in r²SCAN, but in the hybrids only at a peroxide's saddles with a narrow gap. \"HSE06, relaxed\" is no single point, but has each structure converged again in HSE06. At each charge DFT relaxed starting structures about the site. Where a first round of those gave a form of the wanted sort, with an even number of electrons, a learned potential proposed more. The lowest form of that sort was taken, which needn't be the lowest in the cell. Where hops were searched, it then settled, step by step, into any lower minimum that it reaches with its charge kept, either over less than 0.2 eV or, if that minimum is no hop away, by a way no higher than its lowest hop. The film wasn't annealed about it. At −2 the added O is an oxide ion like the rest, and is taken to be the one that is left over when all O are matched to the perfect film's sites by the least movement. At 0 two O are bonded, as a peroxide. The first starts lay within about 3.5 Å of the chosen O, and were followed wherever they relaxed to. The charge −1, which has one hole within 4.2 Å of the added O, was searched from their forms. A single hole counts as trapped if two atoms have at least 0.45 of its spin in r²SCAN, by Hirshfeld's moments. r²SCAN tends to spread a hole, and to distort the film too little about it. It may find none where a hybrid would, and the hybrids' single points may bind one too weakly. That, or a missed form, would make the correlation energy U too low. So a hole was also relaxed in HSE06 directly, with the metals pushed back from one O near the defect, and the spin set there. It began from r²SCAN's lowest minimum, or from the form with no hole, and r²SCAN's starts may include its result. In \"HSE06, relaxed\", levels and comparisons between sites take the lower of the two forms, unless that hole went over 4.2 Å away. Where it's over 0.1 eV the lower, those comparisons leave out the other methods' values that involve this charge, as a film's means always do. They leave out those values in every method where HSE06's hole didn't stay at the defect, and r²SCAN's lies over 0.2 eV above one that spread or went elsewhere. A formation energy has the Fermi level at the same method's conduction edge, counts O from ½O₂ at rest, and has Kumagai and Oba's correction for a charge's images. A level (q/q′) is the Fermi level at which those charges' lowest forms tie. Unless they say otherwise, levels are counted from the same method's conduction edge in the perfect cell, with its atoms at rest, so a positive one is in the band. The valence edge is that cell's highest filled level, and a level under it means that the holes would rather be in the band. Two charges' forms may lie at different places, and what is calculated from both then includes the energy of that move. The edges are from a 2×2×2 mesh through Γ. Electrons that spread over more than a quarter of the atoms are the band's, and give no value. Atoms' charges and spins, lengths and harmonic wavenumbers are r²SCAN's, the last with all but the defect's own atoms held. A free energy adds the ideal gases, those atoms' modes and an O₂'s spin states, less the chosen O's three modes for each O of the film that those atoms include or replace, and no other change in the film's vibrations or edges. To see whether the glass itself had relaxed, each of r²SCAN's forms was undone and relaxed, which can miss a gain. A form one hop away wasn't, and may include one. It's the end of a hop that was recorded, and others may end lower. In, Ga and Zn count as bonded to O, F or N within 2.65, 2.35 and 2.5 Å, and to Cl within 0.35 more. Two anions are bonded within 2.1 Å, or 2.3 with Cl. A metal's count of O leaves out an added O₂. Its bond to O is broken or made if it passes that length by 0.15 Å on both sides. Coordinates are in Å from the middle of the defect's anions, or from the O that has most of a lone hole, as are a form's distances to the chosen site and to other forms. The film's change leaves out any atom that is added or taken out, with its bonds.", "film's_making": "The film is modelled by 8 cubic, periodic and stoichiometric cells of 168 atoms, with no surface and no hydrogen of their own. A learned potential cooled each from a melt, at 30 K/ps from 1,900 to 700 K, at no pressure. Most compositions were cooled more slowly, but those like this one then tend to crystallise. r²SCAN relaxed the cells to zero pressure, though a cube keeps a shear stress of about 1 GPa, and aged them: it put a vacancy (neutral, and +2) or a proton at each O, or a hydride beside each metal atom, relaxed, undid that and relaxed again, and kept any form that was over 0.04 eV lower with no O–O or metal–metal bond. A wider search can still find lower ones. A sputtered or ALD film isn't made so, and its structure may differ.", "known_errors": "At 30 sites of ten such defects in three compositions, r²SCAN's search was repeated with up to twice the starts and other random shakes. Of their 55 forms, 51 kept their energy within 0.05 eV. The other four differed by 0.3 to 0.5 eV (20 to 35% of r²SCAN's mean gap), two each way, so a search can miss a lower form. In cells four times as large, relaxed again in r²SCAN at the lower cutoff and with no new search, 55 formation energies moved by 0.13 eV, and 39 levels by 0.12 (root mean squares; both about 9% of that gap). Those of charged added O, of two holes and of two trapped electrons moved by up to 0.5. At the same structures, 16 r²SCAN levels differed in VASP by 0.04 eV, and 47 formation energies by 0.08 (root mean squares; 3 and 6% of that gap). From each method's conduction edge, 27 two-electron levels of added O, and of N, F or Cl in an O's place, lay on average 0.60 eV higher in r²SCAN than in the RPA with G₀W₀'s edge, and 0.42 higher in HSE06 (20 and 14% of G₀W₀'s gap). DD-PBE0's and HISS's differed from the RPA's by 2 and 4% of it (root mean squares).", "lab_check": "No energy or level of this defect in an amorphous film was compared with a measurement, so those and their trends with composition are unchecked. We found no sound measured energy of a peroxide of In, Ga or Zn. In crystals, the enthalpies of making Li₂O₂, SrO₂ and BaO₂ from their metals' oxides and O₂ were compared with measured ones, at 298 K and with r²SCAN's harmonic modes. HSE06's were too high by 0.29 eV for each added O (a root mean square; 49% of their size), which misses our bar of 0.2 eV, DD-PBE0's by 49%, HISS's by 41% and r²SCAN's by 27%. HSE06's changes between metals were off by 17% of the measured changes, within our bar of 50%. HSE06's gap of amorphous InGaZnO₄ is 21% under measured ones, and DD-PBE0's and HISS's are 8 to 9% over.", "cell": {"atoms": "In48 Zn24 O96", "side_Å": 13.0, "film's_density_g/cm³": 6.48}, "site": "cell 2, site 93, an O that was chosen at random, apart from its cell's others", "cell's_gap_eV": {"r²SCAN": 0.71, "HSE06": 1.81, "DD-PBE0": 2.46, "HISS": 2.69, "HSE06, relaxed": 1.94}, "calculated_static_permittivity_in_the_correction": 14.2, "charges": [{"charge": "0", "starting_structures": "51", "it_is": "a peroxide ion", "bonds": ["O–O at 1.464 Å"], "its_anions": [{"atom": "O", "its_metals_(and_how_many_O_each_has)": "In at 2.20 Å (6 O), In at 2.26 Å (6 O)", "Bader_charge_e": -0.69}, {"atom": "O", "its_metals_(and_how_many_O_each_has)": "In at 2.18 Å (5 O), In at 2.26 Å (6 O), In at 2.31 Å (6 O)", "Bader_charge_e": -0.74}], "from_the_chosen_site_Å": 2.89, "film's_change": {"furthest_move": "O by 0.76 Å", "move_over_0.5_Å": "1 O", "bonds_broken": "1 In–O", "bonds_made": "1 In–O"}, "atoms_within_3.5_Å_xyz": "O 0.17 0.70 -0.14; O -0.17 -0.70 0.14; In -1.41 -1.13 -1.70; In -1.73 -0.88 1.65; In 1.84 0.72 -1.66; In 1.00 1.82 1.56; In 1.16 -2.56 -0.16; O 0.26 -0.36 -2.83; O -2.49 0.69 -1.51; O 2.71 -1.11 -0.85; O 2.65 1.68 0.16; O -2.70 -1.75 -0.02; O -0.66 3.16 0.31; In -1.23 2.62 -1.61; O -2.83 0.90 1.51; O -0.18 -2.85 -1.80; O -0.48 -1.64 3.01; O 2.18 0.45 2.67; O 2.22 -2.15 1.63", "its_own_atoms'_wavenumbers_cm⁻¹": [928, 451, 395, 338, 305, 217], "formation_energy_eV": {"r²SCAN": 0.71, "HSE06": 0.75, "DD-PBE0": 0.74, "HISS": 0.47, "HSE06, relaxed": 0.82}, "to_add_for_a_free_energy_eV": {"against": "0.2 bar of O₂"}}, {"charge": "−1", "starting_structures": "8", "its_anions": [{"atom": "O", "its_metals_(and_how_many_O_each_has)": "In at 2.09 Å (5 O), In at 2.15 Å (6 O), In at 2.18 Å (6 O)", "Bader_charge_e": -1.02, "spin": 0.45}], "atoms_with_at_least_0.1_of_the_hole's_spin": [{"atom": "O", "its_metals_(and_how_many_O_each_has)": "In at 2.09 Å (5 O), In at 2.15 Å (6 O), In at 2.18 Å (6 O)", "Bader_charge_e": -1.02, "spin": 0.45, "is_the_defect's_own_atom": true}, {"atom": "O", "its_metals_(and_how_many_O_each_has)": "In at 2.17 Å (5 O), In at 2.18 Å (6 O), In at 2.21 Å (6 O)", "Bader_charge_e": -1.07, "spin": 0.43, "from_the_first_Å": 2.33, "is_the_defect's_own_atom": false}], "from_the_chosen_site_Å": 4.62, "film's_change": {"furthest_move": "O by 1.05 Å", "move_over_0.5_Å": "1 O", "bonds_broken": "1 In–O"}, "atoms_within_3.5_Å_xyz": "O 0.00 0.00 0.00; In -0.15 -1.43 1.51; In 0.62 2.01 0.43; In 1.67 -0.71 -1.22; O 1.89 -0.94 0.97; O -1.61 -0.73 -2.05; O 2.31 1.41 -0.74; O -0.26 2.38 -1.60; O -1.12 0.03 2.76; Zn -0.87 0.83 -2.72; O -1.44 2.47 1.09; O -1.53 -2.65 0.42; O 1.01 0.30 -2.96; O 1.01 -2.84 -1.37; In -3.01 -1.41 -0.74", "formation_energy_eV": {"r²SCAN": 0.38, "HSE06": 0.63, "DD-PBE0": 0.34, "HISS": 0.13}, "of_which_the_images'_correction_in_r²SCAN_eV": 0.11, "the_hole_as_it_relaxed_in_HSE06_directly,_with_that_method's_lengths_and_spins": {"its_anions": [{"atom": "O", "its_metals_(and_how_many_O_each_has)": "In at 2.07 Å (5 O), In at 2.13 Å (6 O), In at 2.17 Å (6 O)", "spin": 0.46}], "atoms_with_at_least_0.1_of_the_hole's_spin": [{"atom": "O", "its_metals_(and_how_many_O_each_has)": "In at 2.17 Å (5 O), In at 2.20 Å (6 O), In at 2.21 Å (6 O)", "spin": 0.51, "is_the_defect's_own_atom": false}, {"atom": "O", "its_metals_(and_how_many_O_each_has)": "In at 2.07 Å (5 O), In at 2.13 Å (6 O), In at 2.17 Å (6 O)", "spin": 0.46, "from_the_first_Å": 2.25, "is_the_defect's_own_atom": true}], "from_the_chosen_site_Å": 4.55, "from_the_other_charges'_forms_Å": {"0": 5.7, "−2": 0.2}, "film's_change": {"furthest_move": "O by 1.05 Å", "move_over_0.5_Å": "2 O", "bonds_broken": "1 In–O", "bonds_made": "1 In–O"}, "formation_energy_eV": {"HSE06, relaxed": 0.57}}}, {"charge": "−2", "starting_structures": "39", "it_is": "an oxide ion", "its_anions": [{"atom": "O", "its_metals_(and_how_many_O_each_has)": "In at 2.05 Å (5 O), In at 2.10 Å (6 O), In at 2.20 Å (6 O)", "Bader_charge_e": -1.25}], "from_the_chosen_site_Å": 4.74, "film's_change": {"furthest_move": "O by 1.30 Å", "move_over_0.5_Å": "2 O", "bonds_broken": "2 In–O", "bonds_made": "1 In–O"}, "atoms_within_3.5_Å_xyz": "O 0.00 0.00 0.00; In 0.11 -1.43 1.46; In 0.70 1.91 0.51; In 1.78 -0.70 -1.08; O 2.25 -1.13 0.96; Zn -0.73 0.79 -2.56; O -0.12 2.39 -1.55; O -1.76 -0.67 -2.15; O 2.43 1.40 -0.64; O -0.96 -0.03 2.80; O -1.36 2.45 1.16; O -1.40 -2.66 0.47; O 1.14 0.26 -2.87; In -2.92 -1.44 -0.67; O 1.11 -2.87 -1.30; Zn -2.56 1.10 1.99", "its_own_atoms'_wavenumbers_cm⁻¹": [566, 396, 389], "highest_filled_Kohn–Sham_level,_where_it's_over_the_valence_edge_and_lies_at_the_defect,_from_the_conduction_edge_eV": {"HSE06": -1.29, "DD-PBE0": -1.94, "HISS": -2.16}, "formation_energy_eV": {"r²SCAN": 0.14, "HSE06": 0.12, "DD-PBE0": -0.46, "HISS": -0.86}, "of_which_the_images'_correction_in_r²SCAN_eV": 0.42, "to_add_for_a_free_energy_eV": {"against": "0.2 bar of O₂", "100 °C": 0.39}}], "between_the_charges'_forms_in_r²SCAN_Å": {"0 and −1": 5.8, "0 and −2": 6.0, "−1 and −2": 0.2}, "levels_from_the_conduction_edge_eV": {"(0/−2)": {"r²SCAN": -0.29, "HSE06": -0.31, "DD-PBE0": -0.6, "HISS": -0.67}, "(0/−1)": {"r²SCAN": -0.33, "HSE06": -0.12, "DD-PBE0": -0.41, "HISS": -0.34, "HSE06, relaxed": -0.25}, "(−1/−2)": {"r²SCAN": -0.24, "HSE06": -0.51, "DD-PBE0": -0.8, "HISS": -0.99}}, "those_levels_over_the_valence_edge_eV": {"(0/−2)": {"r²SCAN": 0.43, "HSE06": 1.5, "DD-PBE0": 1.86, "HISS": 2.02}, "(0/−1)": {"r²SCAN": 0.38, "HSE06": 1.69, "DD-PBE0": 2.05, "HISS": 2.35, "HSE06, relaxed": 1.69}, "(−1/−2)": {"r²SCAN": 0.47, "HSE06": 1.3, "DD-PBE0": 1.66, "HISS": 1.7}}, "correlation_energy_U,_the_second_electron's_level_less_the_first's_eV": {"r²SCAN": 0.09, "HSE06": -0.39, "DD-PBE0": -0.39, "HISS": -0.65}, "stablest_of_these_charges_at_the_conduction_edge,_before_any_hop": {"r²SCAN": "−2", "HSE06": "−2", "DD-PBE0": "−2", "HISS": "−2"}, "those_methods_agree_on_it": true, "notes": ["At charge −1, relaxing in HSE06 led to another structure, with a move of 0.8 Å, so that has no value.", "At charge −2, relaxing in HSE06 led to another structure, with a move of 0.8 Å, so that has no value.", "HSE06's relaxation of the perfect film moved an atom by 0.8 Å, so its formation energies may include a change of the film's own."], "note_on_the_runs": "A run of rough relaxations has up to four, with the time of all and the steps of the longest.", "run_times": ["rough r²SCAN relaxations of a search, in our DFT code, 36 runs (168 to 169 atoms): 47 to 1,756 s each on 4 vCPUs (AMD EPYC, Intel Xeon).", "relaxations with a learned potential, and not DFT, 2 runs (169 atoms): 9 to 10 s each on one shared H100.", "r²SCAN relaxation and single point, in our DFT code, 5 runs (168 to 169 atoms): 164 to 603 s each on 8 vCPUs (AMD EPYC).", "single points in HSE06, DD-PBE0, HISS, with the search for lower states, in our DFT code, 3 runs (169 atoms): 37 to 109 s each on one H100.", "HSE06 relaxation and single point, in our DFT code, 4 runs (169 atoms): 24 to 61 s each on one H100.", "r²SCAN force constants by finite differences, in our DFT code, 3 runs (168 to 169 atoms): 160 to 1,022 s each on 8 vCPUs (AMD EPYC, Intel Xeon).", "the molecule O₂ in each method, in our DFT code (2 atoms): 246 s on 8 vCPUs (AMD EPYC).", "single points in HSE06, DD-PBE0, HISS, with the search for lower states, in our DFT code (168 atoms): 50 s on one H200.", "HSE06 relaxation and single point, in our DFT code (168 atoms): 26 s on one H200.", "single points in r²SCAN, HSE06, DD-PBE0, HISS, with the search for lower states, in our DFT code (168 atoms): 145 s on one H200.", "single points in HSE06, with the search for lower states, in our DFT code (168 atoms): 40 s on one H200."]}